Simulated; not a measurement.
{"material": "amorphous SiO₂/largely crystalline HfO₂ with an oxide layer of 75% Sr and 25% Ca", "family": "dipole layers between amorphous silica and largely crystalline hafnia", "design": {"dopant": "Sr", "codopant": "Ca", "share": 25}, "added_cations_1e14_per_cm2": {"Ca": 1.81, "Sr": 5.44}, "method": "Learned potentials made this structure. NEP89 quenched the two films, and PET-MAD relaxed them, and then, with every mass set to 25 u, melted the middle of the stack at 5000 K, held it at 3200 K for 4.5 ps, cooled it to 1400 K in 9 ps and then to 100 K, and relaxed it. r²SCAN at 500 eV (PAW, Γ point, dipole correction) then relaxed it for up to 12 steps, towards 0.12 eV/Å. Atoms tagged 0 stayed where the potentials put them, and those tagged 2 moved as one body. The undoped stacks' and crystalline oxides' values were calculated beforehand in the DFT code, with the same PAW files. A threshold shift is the vacuum step of a blank, which is the same stack with a layer of HfO₂, less this stack's.", "check_against_measurements": "This method missed its check: for six elements, differences between mean shifts were 0.32 V off, where 0.25 was allowed and predicting no change gives 0.44. That supports a large change's direction, and not its size. The other quantities are unchecked. No measured shift was compared for Ca. Measured with Sr alone, in other stacks: the most negative of five caps of unknown dose (Kirsch et al., Applied Physics Letters, 2008), whose shifts were 0.25 to 0.6 V in size (Sivasubramani et al., VLSI Symposium 2007).", "limits": "There is no silicon channel, gate metal or fixed charge, and the layer was put at the interface by hand. The potentials have no explicit long-range electrostatics. PET-MAD's energies favour large dipoles more than r²SCAN's do, so it probably exaggerates differences between layers. The slab's free faces can set its gap. The melt's height is fixed by an assumed volume for each oxide, which the added thickness mostly repeats.", "note": "This is one small glass. Its step scatters from glass to glass by 0.6 to 1.2 V, depending on the layer, so only the mean of many is a prediction. A state's shares are as the DFT code divides it among the atoms, and another division would give other shares.", "zero_of_the_shifts": "The blank only adds HfO₂ to HfO₂, which should shift nothing, yet its vacuum step lies 0.26 ± 0.05 V from that of the stack with no layer, for an unknown cause. So the zero of these shifts is unsure by about that much, and those from the blank were mostly more negative than the measured ones.", "threshold_shift_of_all_cells_V": {"mean": -1.085, "standard_error": 0.088, "cells": 127, "mean_from_the_stack_with_no_layer": -0.816}, "r2SCAN": {"vacuum_step_hafnia_less_silica_eV": 0.591, "slab_gap_eV": 3.419, "highest_filled_state_shares": {"Si": 0.0, "O": 0.95, "Hf": 0.05, "Ca": 0.0, "Sr": 0.0}, "lowest_empty_state_shares": {"Si": 0.13, "O": 0.67, "Hf": 0.01, "Ca": 0.06, "Sr": 0.13}, "threshold_shift_V": -2.733, "largest_force_left_eV_per_angstrom": 0.11, "dopants": {"Ca": {"effective_coordination_number": 4.22, "oxygen_bond_angstrom": 2.252, "share_of_its_oxygens_on_Si": 0.67, "share_of_its_oxygens_on_Hf": 0.33}, "Sr": {"effective_coordination_number": 5.11, "oxygen_bond_angstrom": 2.528, "share_of_its_oxygens_on_Si": 0.56, "share_of_its_oxygens_on_Hf": 0.56}}, "Si_O_Si_bridges": 42, "oxygens_on_one_Si": 12, "O_O_bonds": 0}, "structure_from_the_learned_potentials": {"cell_angstrom": [10.5, 10.5, 29.0], "elements": "Si Si O O O Si O Si Si O O Si O O Si O O O O O O Si O O Si Si Si Si O O O Si O O O O Si O Si O O O O O Si O O O Si O O Si O Si O O Si O O O Si O Si O O O O O Si O Si O Hf O Hf O O O O O O O O O Hf Hf Hf Hf O O O O O O O Hf Hf Hf O O O O O Hf Hf O O O O Hf O Hf O O O Hf O Hf Hf O Hf O O Hf O O O O Hf Hf Hf O Hf O O O O O Hf O Hf O O O O O O Ca O Ca Sr Sr Sr O O Sr O Sr O Sr", "tags": "1101001110111000010010110100001001100010000000110111110001011111001110111111111111212121212221121122212222212222121221221212122121211121211112221111111111111111", "positions_angstrom": [[7.316, 10.098, 12.714], [5.648, 7.475, 9.538], [6.332, 1.3, 5.194], [1.063, 3.515, 11.508], [5.314, 8.679, 8.401], [4.929, 1.329, 6.048], [4.157, 1.577, 11.926], [7.798, 3.98, 10.576], [1.213, 9.326, 11.486], [9.841, 3.925, 6.921], [6.326, 3.194, 10.874], [6.06, 7.937, 14.524], [10.401, 1.953, 13.167], [1.359, 10.039, 5.44], [8.41, 9.022, 7.388], [3.289, 8.158, 5.621], [5.456, 6.79, 6.417], [7.78, 5.424, 11.26], [3.045, 9.826, 7.633], [9.927, 9.384, 6.959], [4.421, 6.388, 9.997], [8.284, 3.799, 7.382], [2.88, 2.49, 9.895], [1.948, 8.251, 16.486], [10.483, 0.13, 6.086], [0.342, 7.926, 16.352], [7.74, 1.018, 5.968], [6.879, 6.454, 7.112], [4.402, 2.863, 6.128], [0.426, 1.409, 6.956], [1.907, 0.273, 11.052], [3.821, 6.833, 6.4], [3.861, 0.31, 5.357], [5.618, 3.114, 13.378], [8.534, 0.265, 13.585], [8.003, 7.577, 6.783], [0.567, 2.962, 7.347], [3.082, 6.84, 7.878], [1.622, 3.529, 10.016], [7.867, 2.301, 6.955], [8.279, 9.181, 8.98], [9.19, 0.723, 5.214], [6.716, 6.516, 8.731], [3.444, 5.372, 5.773], [4.472, 10.071, 8.407], [1.948, 3.514, 6.773], [9.399, 0.512, 11.004], [4.19, 0.044, 9.926], [2.856, 9.693, 6.003], [6.553, 0.806, 11.98], [0.348, 9.799, 12.827], [3.33, 5.729, 9.015], [5.88, 8.042, 10.99], [9.841, 0.556, 12.613], [8.104, 3.951, 8.974], [0.556, 2.949, 8.965], [3.469, 4.04, 6.723], [2.274, 8.225, 11.78], [7.447, 10.14, 6.75], [5.932, 8.139, 16.104], [5.706, 2.225, 12.069], [10.085, 4.595, 13.39], [10.19, 3.396, 12.372], [8.945, 3.131, 11.372], [3.98, 4.497, 8.228], [5.157, 0.792, 7.581], [2.058, 5.089, 9.776], [10.49, 8.759, 10.487], [3.228, 1.131, 10.672], [7.414, 4.981, 6.687], [9.033, 9.508, 10.403], [8.106, 9.039, 11.705], [7.648, 6.396, 19.743], [5.812, 4.436, 16.39], [7.582, 1.164, 19.658], [7.701, 4.946, 18.291], [9.305, 0.061, 19.858], [7.636, 7.66, 18.164], [7.624, 10.228, 17.925], [0.546, 2.29, 18.087], [5.868, 5.33, 19.915], [2.572, 4.043, 16.229], [2.368, 9.555, 23.798], [5.887, 7.875, 20.094], [2.366, 2.871, 22.272], [2.386, 3.813, 18.343], [5.866, 8.12, 22.278], [9.271, 9.048, 18.456], [4.117, 6.717, 21.792], [5.864, 2.572, 20.114], [9.368, 9.551, 23.802], [7.616, 9.239, 21.985], [2.366, 1.495, 23.745], [9.375, 7.841, 20.158], [4.217, 2.486, 18.023], [4.119, 0.206, 23.369], [2.536, 9.115, 18.381], [9.412, 3.743, 18.438], [2.367, 6.745, 23.747], [0.617, 9.238, 21.982], [0.62, 6.718, 21.791], [4.678, 7.34, 13.885], [0.616, 3.988, 21.979], [5.867, 2.872, 22.272], [7.618, 0.204, 23.37], [2.364, 4.304, 23.799], [7.615, 6.719, 21.791], [2.317, 5.305, 19.911], [4.116, 1.468, 21.788], [7.617, 5.455, 23.371], [0.619, 1.467, 21.786], [9.367, 2.871, 22.272], [9.272, 3.667, 16.389], [5.868, 4.3, 23.801], [5.886, 0.004, 19.77], [4.116, 5.455, 23.373], [7.618, 1.467, 21.788], [5.912, 8.975, 18.3], [0.618, 5.454, 23.37], [9.367, 6.742, 23.745], [0.659, 1.082, 19.678], [4.117, 3.989, 21.984], [2.283, 7.853, 20.001], [9.367, 8.121, 22.276], [2.507, 0.081, 19.864], [4.12, 9.241, 21.981], [9.367, 1.491, 23.741], [9.756, 9.152, 16.323], [2.368, 8.121, 22.275], [4.197, 1.196, 19.594], [0.618, 0.206, 23.368], [0.638, 4.891, 18.092], [4.098, 6.396, 19.735], [4.191, 10.222, 17.94], [5.866, 9.549, 23.806], [4.164, 7.692, 18.178], [9.368, 4.302, 23.799], [2.393, 2.582, 20.05], [5.894, 3.91, 18.366], [0.671, 9.978, 18.334], [0.577, 6.352, 19.662], [5.868, 1.489, 23.739], [7.618, 3.989, 21.982], [5.864, 6.74, 23.747], [7.602, 2.409, 18.099], [9.421, 5.276, 19.979], [6.241, 9.399, 13.691], [0.535, 4.592, 15.534], [0.048, 7.388, 17.925], [4.293, 8.906, 12.217], [9.367, 6.826, 12.843], [3.855, 6.363, 16.17], [9.019, 1.196, 16.25], [4.066, 5.014, 18.244], [7.247, 6.948, 14.019], [4.443, 2.725, 15.557], [9.362, 2.55, 20.137], [5.709, 5.616, 12.354], [10.45, 6.79, 15.266], [7.856, 5.802, 16.121]]}, "structure_after_r2SCAN": {"cell_angstrom": [10.5, 10.5, 29.0], "elements": "Si Si O O O Si O Si Si O O Si O O Si O O O O O O Si O O Si Si Si Si O O O Si O O O O Si O Si O O O O O Si O O O Si O O Si O Si O O Si O O O Si O Si O O O O O Si O Si O Hf O Hf O O O O O O O O O Hf Hf Hf Hf O O O O O O O Hf Hf Hf O O O O O Hf Hf O O O O Hf O Hf O O O Hf O Hf Hf O Hf O O Hf O O O O Hf Hf Hf O Hf O O O O O Hf O Hf O O O O O O Ca O Ca Sr Sr Sr O O Sr O Sr O Sr", "tags": "1101001110111000010010110100001001100010000000110111110001011111001110111111111111212121212221121122212222212222121221221212122121211121211112221111111111111111", "positions_angstrom": [[7.308, 10.019, 12.638], [5.66, 7.479, 9.544], [6.332, 1.3, 5.194], [1.161, 3.39, 11.503], [5.314, 8.679, 8.401], [4.929, 1.329, 6.048], [4.19, 1.641, 11.885], [7.842, 3.957, 10.576], [1.232, 9.336, 11.428], [9.841, 3.925, 6.921], [6.391, 3.141, 10.845], [6.076, 7.88, 14.451], [10.391, 1.912, 13.146], [1.359, 10.039, 5.44], [8.41, 9.022, 7.388], [3.289, 8.158, 5.621], [5.456, 6.79, 6.417], [7.805, 5.394, 11.257], [3.045, 9.826, 7.633], [9.927, 9.384, 6.959], [4.43, 6.397, 9.994], [8.284, 3.799, 7.382], [2.914, 2.452, 9.796], [1.966, 8.216, 16.294], [10.483, 0.13, 6.086], [0.365, 7.878, 16.189], [7.74, 1.018, 5.968], [6.879, 6.454, 7.112], [4.402, 2.863, 6.128], [0.426, 1.409, 6.956], [1.938, 0.291, 11.044], [3.821, 6.833, 6.4], [3.861, 0.31, 5.357], [5.8, 2.989, 13.374], [8.506, 0.223, 13.514], [8.003, 7.577, 6.783], [0.567, 2.962, 7.347], [3.082, 6.84, 7.878], [1.664, 3.486, 9.998], [7.867, 2.301, 6.955], [8.279, 9.181, 8.98], [9.19, 0.723, 5.214], [6.716, 6.516, 8.731], [3.444, 5.372, 5.773], [4.472, 10.071, 8.407], [1.948, 3.514, 6.773], [9.387, 0.508, 10.968], [4.206, 0.039, 9.919], [2.856, 9.693, 6.003], [6.548, 0.706, 11.864], [0.355, 9.784, 12.765], [3.335, 5.733, 9.025], [5.91, 8.072, 10.973], [9.826, 0.527, 12.577], [8.104, 3.951, 8.974], [0.556, 2.949, 8.965], [3.469, 4.04, 6.723], [2.268, 8.206, 11.698], [7.447, 10.14, 6.75], [5.924, 8.1, 16.012], [5.782, 2.159, 12.028], [10.165, 4.577, 13.306], [10.256, 3.351, 12.334], [9.03, 3.116, 11.305], [3.98, 4.497, 8.228], [5.157, 0.792, 7.581], [2.075, 5.06, 9.778], [10.533, 8.802, 10.391], [3.261, 1.14, 10.659], [7.414, 4.981, 6.687], [9.058, 9.499, 10.381], [8.157, 8.975, 11.665], [7.647, 6.294, 19.592], [5.799, 4.348, 16.233], [7.58, 1.053, 19.509], [7.691, 4.839, 18.153], [9.305, -0.055, 19.704], [7.642, 7.551, 18.001], [7.622, 10.132, 17.784], [0.536, 2.191, 17.928], [5.862, 5.219, 19.764], [2.587, 3.94, 16.083], [2.37, 9.427, 23.639], [5.892, 7.752, 19.934], [2.368, 2.742, 22.114], [2.383, 3.706, 18.21], [5.867, 7.991, 22.12], [9.272, 8.95, 18.302], [4.118, 6.588, 21.634], [5.868, 2.459, 19.944], [9.369, 9.423, 23.644], [7.617, 9.11, 21.827], [2.367, 1.366, 23.586], [9.386, 7.722, 19.984], [4.214, 2.38, 17.876], [4.12, 0.077, 23.211], [2.539, 9.017, 18.23], [9.41, 3.647, 18.306], [2.368, 6.617, 23.589], [0.618, 9.11, 21.824], [0.621, 6.589, 21.633], [4.708, 7.251, 13.805], [0.618, 3.86, 21.821], [5.868, 2.743, 22.114], [7.619, 0.076, 23.212], [2.366, 4.175, 23.64], [7.616, 6.59, 21.633], [2.306, 5.178, 19.758], [4.117, 1.339, 21.63], [7.618, 5.326, 23.213], [0.62, 1.338, 21.628], [9.368, 2.742, 22.114], [9.253, 3.598, 16.238], [5.869, 4.171, 23.643], [5.884, -0.11, 19.63], [4.118, 5.326, 23.215], [7.619, 1.338, 21.629], [5.912, 8.876, 18.17], [0.619, 5.326, 23.212], [9.368, 6.613, 23.587], [0.659, 0.97, 19.525], [4.118, 3.861, 21.826], [2.275, 7.729, 19.833], [9.368, 7.992, 22.118], [2.511, -0.044, 19.716], [4.121, 9.113, 21.822], [9.368, 1.362, 23.582], [9.758, 9.084, 16.154], [2.369, 7.993, 22.117], [4.195, 1.078, 19.448], [0.619, 0.077, 23.21], [0.642, 4.8, 17.911], [4.09, 6.288, 19.588], [4.191, 10.125, 17.784], [5.868, 9.42, 23.648], [4.158, 7.588, 18.028], [9.369, 4.173, 23.641], [2.391, 2.456, 19.884], [5.89, 3.806, 18.238], [0.674, 9.893, 18.176], [0.581, 6.252, 19.503], [5.869, 1.361, 23.581], [7.619, 3.861, 21.824], [5.865, 6.612, 23.589], [7.61, 2.307, 17.941], [9.432, 5.161, 19.811], [6.229, 9.346, 13.621], [0.554, 4.537, 15.474], [0.08, 7.31, 17.746], [4.274, 8.813, 12.219], [9.44, 6.808, 12.821], [3.848, 6.25, 16.053], [9.004, 1.14, 16.149], [4.064, 4.907, 18.102], [7.275, 6.916, 13.94], [4.426, 2.593, 15.462], [9.36, 2.431, 19.973], [5.778, 5.49, 12.42], [10.481, 6.74, 15.101], [7.864, 5.69, 16.009]]}, "run_times": ["melt and quench of 2 cells with the learned potential PET-MAD, 64 runs (160 atoms): 2,532 to 5,174 s each on 4 vCPUs (AMD EPYC, Intel Xeon).", "r²SCAN relaxation, 127 runs (160 atoms): 103 to 1,049 s each on 16 vCPUs (AMD EPYC, Intel Xeon).", "HSE06 single point, 4 runs (160 atoms): 415 to 643 s each on 16 vCPUs (AMD EPYC)."]}